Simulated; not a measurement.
{"material": "A free film of tetragonal (P4₂/nmc) Hf0.5Zr0.5O2 with (100) faces, 8 layers of cations thick, at -3% biaxial strain, bare", "series": ["A free film of tetragonal (P4₂/nmc) Hf0.5Zr0.5O2 with (100) faces, 8 layers of cations thick, bare. What changes is the strain.", "A free film of a compound in the phase tetragonal (P4₂/nmc) with (100) faces, 8 layers of cations thick, at -3% biaxial strain, bare. What changes is the compound.", "A free film of Hf0.5Zr0.5O2 with faces that come from the fluorite cube's {110}, 8 layers of cations thick, at -3% biaxial strain, bare. What changes is the phase and its face."], "method": "Plane-wave PAW DFT in VASP 6.6.1, with static nuclei and a 600 eV cutoff, on a neutral periodic film of Hf8Zr8O32 with 14 Å of vacuum and a dipole correction. It was cut from the crystal's r²SCAN+rVV10 structure (indexed on a cell of 3.580, 3.580 and 5.181 Å at 90.0°, 90.0° and 90.0°), with a face of 5.025 × 6.945 Å at 90.0°. Hf and Zr fill alternate planes, which cross the film. Energies are on a 2×1 k-mesh that is shifted off Γ. Levels are on a 2×2 one with Γ, which can miss a band's edge, and so are HSE06's energies, as differences from r²SCAN+rVV10's. One-shot HSE06 is HSE06's energy and levels on r²SCAN+rVV10's orbitals, without self-consistency. There is no vibrational energy, substrate or electrode. The learned potential PET-MAD, with an electrostatic term of ours, relaxed 227 arrangements of a face on 1 cut between the layers of cations, with the inside held, and then 25 whole films. It also relaxed 10 starts made from the forms that like films take at another thickness or strain, in a smaller cell or in a like compound, or from its own with Hf and Zr exchanged. This film comes from such a start. With steps from PET-MAD, r²SCAN+rVV10 relaxed 7 structures, and this is the lowest. The others ended +0.01, +0.22, +0.22, +0.28, +0.29 and +0.29 eV from it. One that only DFT keeps may have little or no barrier against leaving its phase. No larger cell was searched, and no other phase unless this film or a like one fell into it. Every atom was free, with no symmetry. The other functionals' values are single points on that structure and on its crystal's. By our own marks, a film keeps its phase if at most a twentieth of its middle layers' bonds break, as few are new, and as vectors they lie within 0.3 Å of the crystal's on average, and keep 40% of the differences between their lengths. A bond that moves by over 1.2 Å counts as broken.", "known_errors": ["r²SCAN+rVV10's bare surface energies, as means over Wulff shapes, against 17 measured on oxides, nearly all by calorimetry on powders: 28% off on average (our mark is 25%), and 7 are too large in size; the changes between them are 79% off (mark 50%), and 37 of 49 go the right way. This missed our marks. The measurements disagree too: monoclinic ZrO2 has 3.45 J/m² by its heat of solution (Radha et al., 2009), and 1.93 by that of adsorbing water (Drazin and Castro, 2015).", "r²SCAN+rVV10's shifts of the outer atoms, against 18 from diffraction on TiO2, Al2O3, MgO and ZnO: 64% off on average (our mark is 40%), and 12 are too large in size; 16 of 18 have the right sign. This missed our marks.", "The crystals' ionisation energies in HSE06, one-shot or self-consistent, against 9 from photoemission on oxides and GaN: 7% off on average (our mark is 10%), and 3 are too large in size; the changes between them are 71% off (mark 50%), and 24 of 27 go the right way. This missed our marks.", "A search with twice the effort, from another seed, found a lower form, by over 0.02 J/m², in 0 of 40 bare films that keep their phase. The largest gain was 0.00 J/m², or 0% of their mean surface energy.", "The records give the forms so found, but a film with no such start may have missed as much.", "In PBEsol, Quantum ESPRESSO's energies for each area differ from VASP's by 1.1% on average, in 82 of our bare films.", "On average over the 306 of our bare Hf0.5Zr0.5O2 films that had both, one-shot HSE06 differs from self-consistent HSE06 by 0.2% in the energy for each area, +0.05 eV (+0.6%) in the ionisation energy and +0.13 eV (+2.4%) in the gap."], "doubts": ["Some of these results are doubtful; see the notes after them."], "thickness_at_the_crystal's_density_nm": 1.51, "r²SCAN+rVV10_phase": "Of the 96 bonds that its middle has as cut, it has broken 13, and it has made 0 new. As vectors they lie 0.65 Å from the crystal's, and have 23% of the differences between their lengths. The coordination there is 6.5. So it has left its phase, as it was cut. Of the compound's crystals that we calculated, each turned and strained to fit, the nearest to its middle is monoclinic (P2₁/c), with the atoms a root-mean-square 0.20 Å off, and the next is non-polar orthorhombic (Pbcn), at 0.33 Å. That is no close fit.", "energies": {"about": "The film's energy over that of its crystal under the same strain, for the area of its two faces, so it's their mean.", "excess_energy_J_per_m2": {"r²SCAN+rVV10": 1.658, "r²SCAN": 1.342, "PBEsol": 1.316, "LDA": 1.681, "one-shot HSE06": 1.197, "HSE06": 1.196, "spread_as_percent_of_the_main_value": 29}, "the_compound's_usual_phase": "monoclinic (P2₁/c)", "the_film's_energy_over_that_phase's_crystal_meV_per_cation": {"r²SCAN+rVV10": 574.6, "r²SCAN": 509.0, "PBEsol": 488.0, "LDA": 555.1, "one-shot HSE06": 472.7, "HSE06": 471.2}, "its_own_crystal's_part_of_that_meV_per_cation": {"r²SCAN+rVV10": 123.3, "r²SCAN": 143.6, "PBEsol": 129.6, "LDA": 97.5, "one-shot HSE06": 146.7, "HSE06": 145.5}}, "r²SCAN+rVV10_stress": {"about": "The film's stress beyond its crystal's, as the mean of its two faces. It's positive where a face would shrink, and x is along the cell's first axis.", "excess_stress_N_per_m": {"xx": -0.57, "yy": 14.01, "xy": 0.0}, "the_crystal's_own_GPa": {"xx": -5.43, "yy": -5.95, "xy": 0.03}}, "levels_eV": {"the_top's_vacuum_over_the_bottom's": {"r²SCAN+rVV10": 0.0, "r²SCAN": 0.0, "PBEsol": 0.0, "LDA": 0.0, "HSE06": 0.0}, "about_the_edges": "Against the vacuum beside each face. The film's own edges are its last filled and first empty levels, wherever in the film they lie.", "the_film's_own_edges": {"r²SCAN+rVV10": {"top": {"ionisation_energy": 6.09, "electron_affinity": 2.39}, "bottom": {"ionisation_energy": 6.08, "electron_affinity": 2.38}, "gap": 3.7}, "one-shot HSE06": {"top": {"ionisation_energy": 6.85, "electron_affinity": 1.9}, "bottom": {"ionisation_energy": 6.84, "electron_affinity": 1.89}, "gap": 4.95}, "HSE06": {"top": {"ionisation_energy": 6.8, "electron_affinity": 1.96}, "bottom": {"ionisation_energy": 6.8, "electron_affinity": 1.95}, "gap": 4.84}}}, "r²SCAN+rVV10_structure": {"about": "Coordinations are Hoppe's effective ones, with their weighted bond lengths. An anion's charge is Bader's, with its hydrogens'. A face's anions are those down to 1.2 Å under its outer layer of cations.", "space_group_within_0.05_A": "P2_1", "its_cut_leaves_two_like_faces": true, "the_crystal": {"coordination": 6.5, "bond_A": 2.128, "bader_charge_e": 2.67, "anions": ["8 O on 4 cations at 2.22 Å, -1.34 e"]}, "layers_of_cations_from_the_top": {"coordination": [5.0, 6.6, 6.5, 6.6, 6.6, 6.5, 6.6, 5.0], "bond_A": [2.087, 2.125, 2.131, 2.127, 2.127, 2.131, 2.125, 2.087], "bader_charge_e": [2.6, 2.66, 2.67, 2.67, 2.67, 2.67, 2.66, 2.6]}, "spacings_between_them_A": [1.836, 2.01, 2.023, 1.969, 2.023, 2.01, 1.837], "their_changes_from_the_crystal's_percent": [-2.8, 6.4, 7.1, 4.2, 7.1, 6.4, -2.8], "each_face's_anions_and_any_foreign_ones_inside": {"top": ["1 O on 2 cations at 2.04 Å, -1.26 e", "3 O on 3 cations at 2.14 Å, -1.32 e"], "bottom": ["1 O on 2 cations at 2.04 Å, -1.26 e", "3 O on 3 cations at 2.14 Å, -1.32 e"]}, "cell_A": [[5.025, 0.0, 0.0], [0.0, 6.945, 0.0], [0.0, 0.0, 29.7]], "fractional_positions": {"O": "0.8800 0.5163 0.7648; 0.7718 0.0616 0.7360; 0.2505 0.0078 0.7326; 0.2497 0.5732 0.7134; 0.7286 0.7486 0.6872; 0.7563 0.3392 0.6729; 0.2585 0.2673 0.6648; 0.2947 0.8292 0.6459; 0.7969 0.0248 0.6257; 0.7512 0.5899 0.6024; 0.2429 0.5190 0.5978; 0.2031 0.0980 0.5771; 0.7033 0.2777 0.5570; 0.7438 0.8585 0.5359; 0.2489 0.7856 0.5316; 0.2993 0.3561 0.5095; 0.7994 0.5445 0.4906; 0.7490 0.1153 0.4685; 0.2440 0.0421 0.4641; 0.2036 0.6230 0.4431; 0.7033 0.8027 0.4230; 0.7432 0.3816 0.4022; 0.2517 0.3109 0.3976; 0.2972 0.8760 0.3744; 0.7952 0.0715 0.3542; 0.7587 0.6337 0.3353; 0.2566 0.5614 0.3271; 0.2287 0.1521 0.3128; 0.7494 0.3275 0.2867; 0.7511 0.8931 0.2673; 0.2724 0.8391 0.2640; 0.3805 0.3845 0.2352", "Hf": "0.9848 0.7719 0.7352; 0.4649 0.5526 0.6571; 0.9627 0.2929 0.6088; 0.4622 0.0788 0.5250; 0.9624 0.8218 0.4751; 0.4630 0.6079 0.3913; 0.9654 0.3483 0.3430; 0.4853 0.1288 0.2648", "Zr": "0.0181 0.2977 0.7263; 0.5291 0.0364 0.6809; 0.0319 0.8219 0.5938; 0.5337 0.5596 0.5414; 0.0338 0.3411 0.4586; 0.5324 0.0788 0.4063; 0.0294 0.8645 0.3192; 0.5185 0.6030 0.2737"}}, "notes_on_the_results": {"doubts": ["This film has left the phase that it was cut from, so its values are those of the lowest form that was found, and its energy for each area isn't that phase's surface energy. "]}, "run_times": ["a crystal's r²SCAN+rVV10 relaxation in VASP, with steps from PET-MAD, 6 runs (12 to 24 atoms): 246 to 776 s each on 16 vCPUs (AMD EPYC, Intel Xeon).", "a crystal's r²SCAN+rVV10 relaxation in VASP, with steps from PET-MAD (12 atoms): 3,456 s on 8 vCPUs (AMD EPYC).", "a search of the faces with the learned potential PET-MAD, 2 runs (48 atoms): 142 to 282 s each on 16 vCPUs (AMD EPYC, Intel Xeon).", "a film's r²SCAN+rVV10 relaxation in VASP, with steps from PET-MAD, 8 runs (48 atoms): 349 to 2,181 s each on 16 vCPUs (AMD EPYC, Intel Xeon).", "relaxations with the learned potential PET-MAD, 2 runs (48 atoms): 70 to 102 s each on 8 vCPUs (AMD EPYC, Intel Xeon).", "a film's single points in VASP, in r²SCAN+rVV10, r²SCAN, PBEsol and the LDA, with Bader's charges by critic2 (48 atoms): 549 s on 16 vCPUs (AMD EPYC).", "a film's one-shot HSE06 single point in VASP, after one in r²SCAN+rVV10 (48 atoms): 730 s on 16 vCPUs (AMD EPYC).", "a film's HSE06 single point in VASP, after one in r²SCAN+rVV10 (48 atoms): 4,660 s on 32 vCPUs (AMD EPYC).", "a crystal's single points in VASP, in r²SCAN+rVV10, r²SCAN, PBEsol and the LDA, with Bader's charges by critic2, 2 runs (12 atoms): 161 to 167 s each on 8 vCPUs (AMD EPYC, Intel Xeon).", "a crystal's one-shot HSE06 single point in VASP, after one in r²SCAN+rVV10, 4 runs (12 atoms): 121 to 210 s each on 8 vCPUs (AMD EPYC, Intel Xeon).", "a crystal's HSE06 single point in VASP, after one in r²SCAN+rVV10, 4 runs (12 atoms): 698 to 1,375 s each on 32 vCPUs (AMD EPYC).", "a crystal's single points in VASP, in r²SCAN+rVV10, r²SCAN, PBEsol and the LDA, with Bader's charges by critic2, 2 runs (12 atoms): 173 to 322 s each on 16 vCPUs (AMD EPYC)."]}